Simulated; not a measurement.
{"series": "Ions by the loss of L from NiMe2L (L neutral), in the gas", "what_changes": "the ligand L", "about": "These values are gathered from the members' own records, and the series may have further members that aren't given here. A pair of members is compared in the methods that have both. The methods disagree on it if two put it in opposite orders, each by more than any stated margin, and it's otherwise too close to tell if one is within that margin. Signs are counted likewise. A percentage is null where the mean size is within the margin. Agreement between methods doesn't show that they're right.", "quantities": [{"quantity": "the threshold at 0 K of dissociative ionisation, in eV", "methods_and_checks": ["A threshold is the least energy that an electron has to bring for the parts at rest, with no barrier or resonance calculated, and a negative one means that the step gives out energy. Single points in PySCF, in a triple-zeta basis with diffuse functions (quadruple zeta for CCSD(T)), on ωB97X-D3(BJ) structures, with a shared spin–orbit shift and, unless the value is vertical, zero-point energy. A member may never have been made. Each ion has the lowest form that any start reached. Other isomers weren't searched for, and may lie lower. The check that follows covers only the members that are marked as within it. On 16 measured thresholds of dissociative ionisation (of halomethanes, three hydrides and three carbonyls), ωB97M-V is off by a mean of 0.25 eV (2.1%), which passes the limit of 3% that was set beforehand, as do its trends."], "members": [{"member": "e⁻ + NiMe2(cod) → NiMe2⁺ + cod + 2 e⁻ (L = cod, 1,5-cyclooctadiene)", "note": "In the reference determinant of B2GP-PLYP-D3(BJ), NiMe2⁺ is a mixture of spins (⟨S²⟩ is 1.20, against 0.75 for a pure doublet), which makes B2GP-PLYP-D3(BJ) less sure.", "ωB97M-V": 9.11, "PBE0-D3(BJ)": 9.04, "r²SCAN-D4": 9.69, "B2GP-PLYP-D3(BJ)": 10.11}, {"member": "e⁻ + NiMe2(tmeda) → NiMe2⁺ + tmeda + 2 e⁻ (L = tmeda, tetramethylethylenediamine)", "note": "In the reference determinant of B2GP-PLYP-D3(BJ), NiMe2⁺ is a mixture of spins (⟨S²⟩ is 1.20, against 0.75 for a pure doublet), which makes B2GP-PLYP-D3(BJ) less sure.", "ωB97M-V": 9.43, "PBE0-D3(BJ)": 9.25, "r²SCAN-D4": 9.58, "B2GP-PLYP-D3(BJ)": 10.03}], "agreement": {"margin": 0.05, "all methods": {"on_each_member's_sign": {"agree": 2, "disagree": 0}, "on_each_pair's_order": {"agree": 0, "disagree": 1}}, "PBE0-D3(BJ) against ωB97M-V": {"on_each_member's_sign": {"agree": 2, "disagree": 0}, "on_each_pair's_order": {"agree": 1, "disagree": 0}, "mean_difference": -0.125, "mean_absolute_difference_as_percent_of_the_mean_size": 1.3, "mean_absolute_difference_in_changes_between_members_as_percent_of_their_mean_size": 34.4}, "r²SCAN-D4 against ωB97M-V": {"on_each_member's_sign": {"agree": 2, "disagree": 0}, "on_each_pair's_order": {"agree": 0, "disagree": 1}, "mean_difference": 0.365, "mean_absolute_difference_as_percent_of_the_mean_size": 3.9, "mean_absolute_difference_in_changes_between_members_as_percent_of_their_mean_size": 134.4}, "B2GP-PLYP-D3(BJ) against ωB97M-V": {"on_each_member's_sign": {"agree": 2, "disagree": 0}, "on_each_pair's_order": {"agree": 0, "disagree": 1}, "mean_difference": 0.8, "mean_absolute_difference_as_percent_of_the_mean_size": 8.6, "mean_absolute_difference_in_changes_between_members_as_percent_of_their_mean_size": 125.0}}}, {"quantity": "the threshold at 0 K of dissociative attachment, with the electron on what remains, in eV", "methods_and_checks": ["A threshold is the least energy that an electron has to bring for the parts at rest, with no barrier or resonance calculated, and a negative one means that the step gives out energy. Single points in PySCF, in a triple-zeta basis with diffuse functions (quadruple zeta for CCSD(T)), on ωB97X-D3(BJ) structures, with a shared spin–orbit shift and, unless the value is vertical, zero-point energy. A member may never have been made. Each ion has the lowest form that any start reached. Other isomers weren't searched for, and may lie lower. Thresholds of attachment aren't checked against measurements."], "members": [{"member": "e⁻ + NiMe2(cod) → NiMe2⁻ + cod (L = cod, 1,5-cyclooctadiene)", "note": "In the reference determinant of B2GP-PLYP-D3(BJ), NiMe2⁻ is a mixture of spins (⟨S²⟩ is 1.05, against 0.75 for a pure doublet), which makes B2GP-PLYP-D3(BJ) less sure.", "ωB97M-V": -0.2, "PBE0-D3(BJ)": -0.03, "r²SCAN-D4": 0.72, "B2GP-PLYP-D3(BJ)": 0.62}, {"member": "e⁻ + NiMe2(tmeda) → NiMe2⁻ + tmeda (L = tmeda, tetramethylethylenediamine)", "note": "In the reference determinant of B2GP-PLYP-D3(BJ), NiMe2⁻ is a mixture of spins (⟨S²⟩ is 1.05, against 0.75 for a pure doublet), which makes B2GP-PLYP-D3(BJ) less sure.", "ωB97M-V": 0.13, "PBE0-D3(BJ)": 0.17, "r²SCAN-D4": 0.61, "B2GP-PLYP-D3(BJ)": 0.55}], "agreement": {"margin": 0.05, "all methods": {"on_each_member's_sign": {"agree": 1, "disagree": 1}, "on_each_pair's_order": {"agree": 0, "disagree": 1}}, "PBE0-D3(BJ) against ωB97M-V": {"on_each_member's_sign": {"agree": 1, "disagree": 0, "too_close_to_tell": 1}, "on_each_pair's_order": {"agree": 1, "disagree": 0}, "mean_difference": 0.105, "mean_absolute_difference_as_percent_of_the_mean_size": 63.6, "mean_absolute_difference_in_changes_between_members_as_percent_of_their_mean_size": 39.4}, "r²SCAN-D4 against ωB97M-V": {"on_each_member's_sign": {"agree": 1, "disagree": 1}, "on_each_pair's_order": {"agree": 0, "disagree": 1}, "mean_difference": 0.7, "mean_absolute_difference_as_percent_of_the_mean_size": 424.2, "mean_absolute_difference_in_changes_between_members_as_percent_of_their_mean_size": 133.3}, "B2GP-PLYP-D3(BJ) against ωB97M-V": {"on_each_member's_sign": {"agree": 1, "disagree": 1}, "on_each_pair's_order": {"agree": 0, "disagree": 1}, "mean_difference": 0.62, "mean_absolute_difference_as_percent_of_the_mean_size": 375.8, "mean_absolute_difference_in_changes_between_members_as_percent_of_their_mean_size": 121.2}}}]}